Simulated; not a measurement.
{"material": "amorphous Al₈₅La₁₀Ba₅ oxide", "family": "amorphous high-κ oxides", "design": {"base": "Al", "second": "La", "second_percent": 10, "third": "Ba", "third_percent": 5, "fourth": null, "fourth_percent": 0, "nitrogen": 0}, "nominal_atomic_percent": {"Al": 34.34, "Ba": 2.02, "La": 4.04, "O": 59.6}, "method": "One cell of this glass, which learned potentials quenched from the melt and DFT then relaxed. One cell's values scatter about the glass's. Springs kept the hot anions from pairing. So fast a quench leaves more disorder than a real glass has, and the composition may really crystallise or unmix. VASP then calculated the cells in r²SCAN+rVV10 at one k-point, without spin. A cell counts as relaxed if no force is over 0.15 eV/Å. A learned potential proposes how the ions follow a strain or a field, and directions in which it slides are pinned. That can leave one cell's modulus a fifth too high. The moduli are Voigt's averages, an upper bound. Neighbours are counted within 1.32 times the cation's usual distance to its three nearest anions, and their means are over the cations. The mean bond length averages each kind of bond's median. The formation energy is from the elements' crystals and molecules, whose runs had their own cutoff and k-meshes, with no correction. The electrons' responses are plain r²SCAN's. The spectrum is of independent electrons on a finer mesh, with the empty bands raised by HSE06's shift. Tauc's line is fitted where α is 30,000 to 200,000 per cm, and no gap is given where it ends well below the cells' lowest transitions. The index is at 633 nm, from ε∞ in a finite field, with that spectrum's dispersion.", "check_against_measurements": {"summary": "Against measurements on dense films and bulk glasses of oxides and oxynitrides, this method's mean error, and its root-mean-square error in a change, were: density 1% low and 5% (45 cases); Young's modulus 18% low and 21% (29 cases); index 1% high and 3% (34 cases); dielectric constant κ 3% low and 37% (76 cases); Tauc gap 13% low and 23% (31 cases, and 1 with no value). Over amorphous materials of all sorts, they were 1% high and 2% for 50 bond lengths, and 1% high and 13% for 53 coordination numbers. No formation energy or thermal conductivity was compared.", "properties": {"density": {"bar": "met", "least_change_taken_as_resolved": "12%"}, "Young's modulus": {"bar": "missed, with an error in a change of 21% (23% among films), against a bar of 11% and 64% for predicting no change", "least_change_taken_as_resolved": "26%"}, "refractive index": {"bar": "missed, with an error in a change of 4.1% among films, against a bar of 3.5% and 19% for predicting no change", "least_change_taken_as_resolved": "7%"}, "dielectric constant κ": {"bar": "missed, with an error in a change of 37% (45% among films), against a bar of 15% and 90% for predicting no change", "least_change_taken_as_resolved": "57%"}, "Tauc gap": {"bar": "missed, with an error in a change of 23%, against a bar of 9% and 39% for predicting no change", "least_change_taken_as_resolved": "26%"}, "mean bond length": {"bar": "missed, with an error in a change of 2.7% among films, against a bar of 2% and 22% for predicting no change", "least_change_taken_as_resolved": "4%"}, "mean coordination number": {"bar": "missed, with an error in a change of 13% (15% among films), against a bar of 10% and 69% for predicting no change", "least_change_taken_as_resolved": "17%"}}}, "atoms_in_the_cell": {"Al": 34, "Ba": 2, "La": 4, "O": 59}, "density_g_per_cm3": 3.581, "youngs_modulus_gpa": 129.177, "mean_coordination": 4.825, "mean_bond_length_angstrom": 1.983, "formation_energy_ev_per_atom": -3.306, "static_dielectric_constant": 9.292, "refractive_index": 1.695, "tauc_gap_ev": 6.211, "bulk_modulus_gpa": 105.658, "shear_modulus_gpa": 49.828, "electronic_dielectric_constant": 2.83, "hse06_gap_between_levels_at_gamma_ev": 5.432, "failures": [], "structure_from_the_learned_potential": {"cubic_cell_side_angstrom": 10.762, "positions_angstrom": {"Al": [[8.846, 9.804, 10.321], [5.963, 7.667, 7.434], [5.851, 9.638, 0.758], [9.652, 3.747, 8.858], [0.982, 1.895, 6.064], [4.624, 5.651, 3.638], [2.225, 4.485, 1.939], [5.574, 6.976, 10.208], [0.152, 2.768, 3.186], [8.288, 6.719, 5.052], [7.246, 4.539, 10.509], [4.218, 3.976, 10.156], [9.457, 0.204, 2.636], [9.295, 3.563, 6.012], [2.246, 10.052, 4.694], [3.267, 6.745, 8.023], [1.498, 0.532, 8.98], [9.559, 0.719, 7.602], [10.238, 1.351, 0.202], [6.662, 10.547, 8.542], [6.302, 0.464, 3.104], [0.575, 8.331, 9.764], [10.058, 9.314, 5.13], [9.824, 4.453, 0.835], [1.411, 5.519, 10.312], [1.372, 4.879, 7.114], [7.885, 0.822, 5.451], [3.387, 9.3, 9.289], [1.351, 7.98, 6.795], [6.505, 6.981, 2.477], [4.423, 1.701, 8.29], [5.981, 1.783, 0.153], [5.152, 10.503, 6.081], [4.242, 8.875, 3.565]], "Ba": [[2.8, 0.711, 1.35], [0.527, 7.486, 2.458]], "La": [[6.194, 4.498, 6.952], [7.341, 3.6, 3.166], [9.016, 6.739, 8.323], [3.669, 2.743, 4.673]], "O": [[6.453, 0.509, 1.23], [2.998, 5.441, 3.143], [4.759, 6.405, 7.195], [1.642, 9.707, 9.815], [10.043, 9.551, 3.415], [0.68, 5.09, 1.33], [9.592, 7.726, 5.653], [7.78, 0.339, 7.349], [5.911, 1.231, 9.183], [7.763, 2.593, 5.585], [1.037, 9.128, 5.523], [2.557, 9.258, 3.126], [10.743, 1.334, 2.173], [1.958, 0.98, 4.887], [9.616, 3.735, 2.51], [7.14, 9.716, 10.004], [8.435, 4.962, 5.272], [6.119, 7.806, 0.939], [5.572, 5.193, 10.262], [5.132, 4.546, 4.915], [9.542, 0.1, 5.796], [5.054, 7.355, 3.655], [1.115, 1.518, 10.349], [2.851, 4.628, 0.281], [9.609, 2.939, 10.525], [6.451, 10.647, 4.934], [4.736, 1.381, 6.565], [6.995, 3.084, 0.633], [7.933, 7.114, 3.406], [0.681, 0.807, 7.439], [5.897, 5.32, 2.445], [4.361, 2.432, 0.203], [10.503, 5.085, 9.763], [7.174, 6.964, 6.406], [0.197, 7.966, 8.087], [6.769, 7.268, 8.952], [10.342, 4.729, 7.21], [9.187, 0.013, 0.931], [1.947, 6.389, 6.384], [9.519, 2.506, 7.566], [9.662, 8.297, 10.299], [4.424, 3.459, 8.45], [4.376, 9.86, 10.643], [3.928, 9.659, 5.163], [2.786, 8.476, 7.715], [7.96, 4.472, 8.823], [5.367, 1.949, 3.354], [5.355, 9.76, 2.596], [2.205, 5.417, 8.65], [1.421, 7.211, 10.745], [4.06, 7.52, 9.516], [1.956, 3.326, 6.471], [10.549, 2.714, 4.963], [5.616, 9.461, 7.497], [1.894, 3.034, 2.86], [8.363, 5.438, 0.713], [9.703, 0.228, 9.312], [8.077, 0.927, 3.458], [3.234, 0.45, 8.635]]}}, "structure_relaxed_by_dft": {"cubic_cell_side_angstrom": 10.767, "positions_angstrom": {"Al": [[8.811, 9.802, 10.257], [5.962, 7.678, 7.422], [5.862, 9.663, 0.755], [9.661, 3.713, 8.872], [1.011, 1.913, 6.077], [4.73, 5.609, 3.712], [2.231, 4.484, 1.982], [5.617, 7.005, 10.193], [0.132, 2.727, 3.181], [8.268, 6.743, 5.034], [7.305, 4.586, 10.553], [4.254, 4.028, 10.229], [9.442, 0.17, 2.636], [9.332, 3.588, 5.995], [2.252, 10.089, 4.664], [3.28, 6.738, 8.046], [1.514, 0.543, 8.973], [9.57, 0.733, 7.596], [10.233, 1.285, 0.197], [6.633, 10.598, 8.543], [6.31, 0.443, 3.128], [0.567, 8.349, 9.697], [10.095, 9.302, 5.133], [9.889, 4.339, 0.811], [1.438, 5.519, 10.346], [1.397, 4.885, 7.15], [7.889, 0.82, 5.475], [3.391, 9.293, 9.321], [1.422, 8.01, 6.775], [6.425, 7.088, 2.51], [4.415, 1.74, 8.316], [5.988, 1.827, 0.194], [5.136, 10.548, 6.092], [4.234, 8.911, 3.57]], "Ba": [[2.771, 0.701, 1.346], [10.188, 7.371, 1.947]], "La": [[6.178, 4.442, 7.032], [7.332, 3.563, 3.22], [9.043, 6.737, 8.175], [3.629, 2.815, 4.593]], "O": [[6.447, 0.529, 1.25], [3.172, 5.084, 3.294], [4.777, 6.389, 7.222], [1.636, 9.717, 9.794], [10.018, 9.525, 3.422], [0.691, 5.076, 1.36], [9.567, 7.733, 5.672], [7.778, 0.383, 7.369], [5.905, 1.276, 9.221], [7.809, 2.604, 5.578], [1.065, 9.154, 5.52], [2.62, 9.411, 3.084], [10.697, 1.308, 2.146], [1.975, 1.011, 4.895], [9.608, 3.703, 2.505], [7.104, 9.753, 10.0], [8.497, 4.995, 5.219], [6.166, 7.83, 0.917], [5.631, 5.228, 10.302], [5.296, 4.489, 4.943], [9.542, 0.078, 5.809], [4.974, 7.346, 3.664], [1.095, 1.509, 10.345], [2.9, 4.714, 0.347], [9.565, 2.86, 10.529], [6.453, 10.664, 4.958], [4.767, 1.429, 6.6], [7.011, 3.131, 0.672], [7.891, 7.244, 3.404], [0.685, 0.823, 7.443], [5.993, 5.381, 2.492], [4.376, 2.485, 0.275], [10.583, 4.957, 9.786], [7.158, 6.963, 6.381], [0.207, 8.004, 8.019], [6.806, 7.286, 8.925], [10.362, 4.754, 7.196], [9.229, 10.634, 0.933], [2.0, 6.396, 6.437], [9.537, 2.521, 7.554], [9.622, 8.284, 10.194], [4.439, 3.496, 8.52], [4.372, 9.864, 10.668], [3.927, 9.677, 5.184], [2.822, 8.486, 7.742], [7.992, 4.489, 8.853], [5.339, 1.907, 3.375], [5.473, 9.677, 2.627], [2.227, 5.411, 8.689], [1.317, 7.209, 10.705], [4.077, 7.516, 9.543], [1.977, 3.338, 6.506], [10.582, 2.718, 4.962], [5.628, 9.483, 7.492], [1.842, 2.976, 2.798], [8.502, 5.464, 0.707], [9.693, 0.229, 9.306], [8.077, 0.914, 3.459], [3.247, 0.475, 8.658]]}}, "run_times": ["melt and quench on the learned potential PET-MAD-S 1.6 (with VASP's single points, to correct its pressure), 6 runs (99 atoms): 3,097 to 8,888 s each on 4 vCPUs (AMD EPYC, Intel Xeon).", "r²SCAN+rVV10 relaxation in VASP, 6 runs (99 atoms): 203 to 1,528 s each on 16 vCPUs (AMD EPYC, Intel Xeon).", "r²SCAN response to a field in VASP, 4 runs (99 atoms): 711 to 1,739 s each on 16 vCPUs (AMD EPYC, Intel Xeon).", "r²SCAN+rVV10 force constants in VASP, 4 runs (99 atoms): 589 to 1,052 s each on 16 vCPUs (AMD EPYC, Intel Xeon).", "r²SCAN+rVV10 elastic constants in VASP, 6 runs (99 atoms): 736 to 960 s each on 16 vCPUs (AMD EPYC, Intel Xeon).", "HSE06 levels in VASP, 4 runs (99 atoms): 118 to 261 s each on 16 vCPUs (AMD EPYC, Intel Xeon).", "r²SCAN optical spectrum in VASP, 4 runs (99 atoms): 522 to 885 s each on 16 vCPUs (AMD EPYC, Intel Xeon)."]}